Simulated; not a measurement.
{"formula": "C2H5ClN4", "space_group": "P2_1/c", "property": "electric field gradients and quadrupole couplings", "method": {"name": "r²SCAN+rVV10", "program": "dft", "known_error": "In our tests on 74 crystals, 83 quadrupole couplings of various elements lay typically 10% from the measured ones, and within 25% four times in five, though small ones can be far off."}, "notes": ["The gradients are for atoms at rest. Vzz is the tensor's principal value of largest size. A coupling is the size of eQVzz/h, for the isotope's tabulated quadrupole moment Q (Stone, IAEA, INDC(NDS)-0833, 2021). A site's number counts its element's sites in the structure's order.", "Our tests had no ²H, and no ¹⁴N in a molecule. Where water or a CH₃, NH₃ or NH₄ group turns, a measured coupling is an average, and can be far smaller.", "The remaining notes are on the crystal's structure and ground state.", "In a crystal of molecules, the gap in r²SCAN+rVV10 was typically 35 to 45% narrower than by G₀W₀ in our tests."], "caution": "Some of these results are doubtful; see the notes after them.", "values": {"sites": {"C1": {"Vzz_1e21_V_per_m2": -2.84, "asymmetry": 0.47}, "C2": {"Vzz_1e21_V_per_m2": -2.96, "asymmetry": 0.14}, "H1": {"Vzz_1e21_V_per_m2": 2.46, "asymmetry": 0.06, "isotope": "2H", "quadrupole_coupling_size_MHz": 0.17, "highest_NQR_line_MHz": 0.13}, "H2": {"Vzz_1e21_V_per_m2": 2.67, "asymmetry": 0.15, "isotope": "2H", "quadrupole_coupling_size_MHz": 0.184, "highest_NQR_line_MHz": 0.145}, "H3": {"Vzz_1e21_V_per_m2": 2.66, "asymmetry": 0.08, "isotope": "2H", "quadrupole_coupling_size_MHz": 0.184, "highest_NQR_line_MHz": 0.142}, "H4": {"Vzz_1e21_V_per_m2": 3.07, "asymmetry": 0.18, "isotope": "2H", "quadrupole_coupling_size_MHz": 0.212, "highest_NQR_line_MHz": 0.168}, "H5": {"Vzz_1e21_V_per_m2": 2.94, "asymmetry": 0.19, "isotope": "2H", "quadrupole_coupling_size_MHz": 0.203, "highest_NQR_line_MHz": 0.162}, "N1": {"Vzz_1e21_V_per_m2": -9.24, "asymmetry": 0.7, "isotope": "14N", "quadrupole_coupling_size_MHz": 4.57, "highest_NQR_line_MHz": 4.22}, "N2": {"Vzz_1e21_V_per_m2": -5.77, "asymmetry": 0.58, "isotope": "14N", "quadrupole_coupling_size_MHz": 2.85, "highest_NQR_line_MHz": 2.55}, "N3": {"Vzz_1e21_V_per_m2": 5.36, "asymmetry": 0.67, "isotope": "14N", "quadrupole_coupling_size_MHz": 2.65, "highest_NQR_line_MHz": 2.43}, "N4": {"Vzz_1e21_V_per_m2": 12.2, "asymmetry": 0.95, "isotope": "14N", "quadrupole_coupling_size_MHz": 6.04, "highest_NQR_line_MHz": 5.96}, "Cl": {"Vzz_1e21_V_per_m2": -1.76, "asymmetry": 0.87, "Vzz_axis": "at 70° to the line to its nearest atom, an H", "isotope": "35Cl", "quadrupole_coupling_size_MHz": 3.47, "highest_NQR_line_MHz": 1.94}}}, "structure": {"cell": {"a": 7.156, "b": 8.112, "c": 8.963, "beta": 102.19}, "sites": [["C", "4e", 0.0728, 0.2279, 0.0904], ["C", "4e", 0.1599, 0.6111, 0.8784], ["H", "4e", 0.1515, 0.1219, 0.0623], ["H", "4e", 0.2792, 0.0925, 0.6903], ["H", "4e", 0.3032, 0.5674, 0.8804], ["H", "4e", 0.3261, 0.6699, 0.6003], ["H", "4e", 0.3316, 0.5945, 0.4306], ["N", "4e", 0.0025, 0.5314, 0.8204], ["N", "4e", 0.1177, 0.7405, 0.4355], ["N", "4e", 0.1398, 0.1346, 0.6594], ["N", "4e", 0.2427, 0.6172, 0.5049], ["Cl", "4e", 0.4779, 0.6076, 0.2361]], "relaxed_in": "r²SCAN+rVV10", "starting_structure": "a measured one from the Crystallography Open Database"}, "ground_state": {"method": "r²SCAN+rVV10", "program": "dft", "energy_above_hull_meV_per_atom": 291, "magnetic_order": "none"}, "notes_on_the_results": {"notes": ["By Löwdin's projections, Cl's p orbital along the axis of Vzz holds 1.92 electrons, and the two across it 1.89 each on average. These counts move charge from anions to cations, so they compare only between sites with like neighbours, and to about 0.03 electron. In our tests an imbalance of under 0.2 electron followed the gradient poorly.", "Where the asymmetry is near 1, Vzz's sign and axis say little.", "The remaining notes are on the crystal's structure and ground state.", "Another structure of this formula, a measured one (COD 4504589) in space group P2_1/c too, made of separate Cl and C₂H₅N₄ groups whose atoms are bonded differently, lies 9 meV per atom below the crystal."]}, "run_times": {"this_property": ["r²SCAN+rVV10 single point with electric field gradients (48 atoms, 72 k-points): 18 s on 16 vCPUs (Intel Xeon).", "r²SCAN+rVV10 single point (48 atoms, 72 k-points): 33 s on 16 vCPUs (Intel Xeon).", "Together these used 14 vCPU-minutes."]}}